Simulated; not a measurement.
{"material": "A free film of monoclinic (P2₁/c) Hf0.5Zr0.5O2 with (-101) faces, 8 layers of cations thick, at +3% biaxial strain, bare", "series": ["A free film of monoclinic (P2₁/c) Hf0.5Zr0.5O2 with (-101) faces, 8 layers of cations thick, bare. What changes is the strain.", "A free film of a compound in the phase monoclinic (P2₁/c) with (-101) faces, 8 layers of cations thick, at +3% biaxial strain, bare. What changes is the compound.", "A free film of Hf0.5Zr0.5O2 with faces that come from the fluorite cube's {110}, 8 layers of cations thick, at +3% biaxial strain, bare. What changes is the phase and its face."], "method": "Plane-wave PAW DFT in VASP 6.6.1, with static nuclei and a 600 eV cutoff, on a neutral periodic film of Hf8Zr8O32 with 14 Å of vacuum and a dipole correction. It was cut from the crystal's r²SCAN+rVV10 structure (indexed on a cell of 5.107, 5.209 and 5.268 Å at 90.0°, 99.2° and 90.0°), with a face of 5.365 × 6.928 Å at 90.0°. Hf and Zr fill alternate planes, which cross the film. Energies are on a 2×1 k-mesh that is shifted off Γ. Levels are on a 2×2 one with Γ, which can miss a band's edge, and so are HSE06's energies, as differences from r²SCAN+rVV10's. One-shot HSE06 is HSE06's energy and levels on r²SCAN+rVV10's orbitals, without self-consistency. There is no vibrational energy, substrate or electrode. The learned potential PET-MAD, with an electrostatic term of ours, relaxed 473 arrangements of a face on 2 cuts between the layers of cations, with the inside held, and then 18 whole films. It also relaxed 12 starts made from the forms that like films take at another thickness or strain, in a smaller cell or in a like compound, or from its own with Hf and Zr exchanged. With steps from PET-MAD, r²SCAN+rVV10 relaxed 2 structures, and this is the lowest that keeps the phase. The others ended +0.05 eV from it. No larger cell was searched, and no other phase unless this film or a like one fell into it. Every atom was free, with no symmetry. The other functionals' values are single points on that structure and on its crystal's. Quantum ESPRESSO's are from its version 7.5, on PseudoDojo's norm-conserving files at 90 Ry. By our own marks, a film keeps its phase if at most a twentieth of its middle layers' bonds break, as few are new, and as vectors they lie within 0.42 Å of the crystal's on average. A bond that moves by over 1.2 Å counts as broken.", "known_errors": ["r²SCAN+rVV10's bare surface energies, as means over Wulff shapes, against 17 measured on oxides, nearly all by calorimetry on powders: 28% off on average (our mark is 25%), and 7 are too large in size; the changes between them are 79% off (mark 50%), and 37 of 49 go the right way. This missed our marks. The measurements disagree too: monoclinic ZrO2 has 3.45 J/m² by its heat of solution (Radha et al., 2009), and 1.93 by that of adsorbing water (Drazin and Castro, 2015).", "r²SCAN+rVV10's shifts of the outer atoms, against 18 from diffraction on TiO2, Al2O3, MgO and ZnO: 64% off on average (our mark is 40%), and 12 are too large in size; 16 of 18 have the right sign. This missed our marks.", "The crystals' ionisation energies in HSE06, one-shot or self-consistent, against 9 from photoemission on oxides and GaN: 7% off on average (our mark is 10%), and 3 are too large in size; the changes between them are 71% off (mark 50%), and 24 of 27 go the right way. This missed our marks.", "A search with twice the effort, from another seed, found a lower form, by over 0.02 J/m², in 0 of 40 bare films that keep their phase. The largest gain was 0.00 J/m², or 0% of their mean surface energy.", "The records give the forms so found, but a film with no such start may have missed as much.", "In PBEsol, Quantum ESPRESSO's energies for each area differ from VASP's by 1.1% on average, in 82 of our bare films.", "On average over the 306 of our bare Hf0.5Zr0.5O2 films that had both, one-shot HSE06 differs from self-consistent HSE06 by 0.2% in the energy for each area, +0.05 eV (+0.6%) in the ionisation energy and +0.13 eV (+2.4%) in the gap."], "thickness_at_the_crystal's_density_nm": 1.53, "r²SCAN+rVV10_phase": "Of the 78 bonds that its middle has as cut, it has broken 0, and it has made 0 new. As vectors they lie 0.19 Å from the crystal's. The coordination there is 6.8. So it keeps its phase.", "energies": {"about": "The film's energy over that of its crystal under the same strain, for the area of its two faces, so it's their mean.", "surface_energy_J_per_m2": {"r²SCAN+rVV10": 1.56, "r²SCAN": 1.371, "PBEsol": 1.244, "LDA": 1.39, "one-shot HSE06": 1.256, "HSE06": 1.252, "PBEsol in Quantum ESPRESSO": 1.232, "spread_as_percent_of_the_main_value": 21}, "the_compound's_usual_phase": "monoclinic (P2₁/c)", "the_film's_energy_over_that_phase's_crystal_meV_per_cation": {"r²SCAN+rVV10": 525.0, "r²SCAN": 463.4, "PBEsol": 440.5, "LDA": 518.3, "one-shot HSE06": 446.9, "HSE06": 445.9}, "its_own_crystal's_part_of_that_meV_per_cation": {"r²SCAN+rVV10": 72.5, "r²SCAN": 65.9, "PBEsol": 79.8, "LDA": 115.1, "one-shot HSE06": 82.6, "HSE06": 82.8}}, "r²SCAN+rVV10_stress": {"about": "The film's stress beyond its crystal's, as the mean of its two faces. It's positive where a face would shrink, and x is along the cell's first axis.", "surface_stress_N_per_m": {"xx": -4.7, "yy": 1.33, "xy": -0.02}, "the_crystal's_own_GPa": {"xx": 11.93, "yy": 10.41, "xy": 0.02}}, "levels_eV": {"the_top's_vacuum_over_the_bottom's": {"r²SCAN+rVV10": 0.0, "r²SCAN": 0.0, "PBEsol": 0.0, "LDA": 0.0, "HSE06": 0.0}, "about_the_edges": "Against the vacuum beside each face. The film's own edges are its last filled and first empty levels, wherever in the film they lie. The crystal's edges are those of the bulk, placed by the mean potential at the middle layers' cations, so they leave out surface states and confinement.", "the_film's_own_edges": {"r²SCAN+rVV10": {"top": {"ionisation_energy": 6.54, "electron_affinity": 2.01}, "bottom": {"ionisation_energy": 6.54, "electron_affinity": 2.01}, "gap": 4.53}, "one-shot HSE06": {"top": {"ionisation_energy": 7.29, "electron_affinity": 1.54}, "bottom": {"ionisation_energy": 7.28, "electron_affinity": 1.54}, "gap": 5.74}, "HSE06": {"top": {"ionisation_energy": 7.21, "electron_affinity": 1.6}, "bottom": {"ionisation_energy": 7.21, "electron_affinity": 1.6}, "gap": 5.61}}, "the_crystal's_edges": {"r²SCAN+rVV10": {"top": {"ionisation_energy": 6.54, "electron_affinity": 2.21}, "bottom": {"ionisation_energy": 6.53, "electron_affinity": 2.21}, "gap": 4.33}, "one-shot HSE06": {"top": {"ionisation_energy": 7.27, "electron_affinity": 1.73}, "bottom": {"ionisation_energy": 7.27, "electron_affinity": 1.73}, "gap": 5.54}, "HSE06": {"top": {"ionisation_energy": 7.19, "electron_affinity": 1.74}, "bottom": {"ionisation_energy": 7.18, "electron_affinity": 1.74}, "gap": 5.44}}}, "r²SCAN+rVV10_structure": {"about": "Coordinations are Hoppe's effective ones, with their weighted bond lengths. An anion's charge is Bader's, with its hydrogens'. A face's anions are those down to 1.2 Å under its outer layer of cations.", "space_group_within_0.05_A": "P2_1", "its_cut_leaves_two_like_faces": true, "the_crystal": {"coordination": 6.6, "bond_A": 2.154, "bader_charge_e": 2.67, "anions": ["4 O on 3 cations at 2.11 Å, -1.31 e", "4 O on 4 cations at 2.22 Å, -1.36 e"]}, "layers_of_cations_from_the_top": {"coordination": [4.8, 6.6, 7.0, 6.7, 6.7, 7.0, 6.6, 4.8], "bond_A": [2.048, 2.149, 2.181, 2.151, 2.151, 2.181, 2.149, 2.048], "bader_charge_e": [2.59, 2.65, 2.66, 2.67, 2.67, 2.66, 2.65, 2.59]}, "spacings_between_them_A": [1.669, 1.796, 1.944, 1.81, 1.944, 1.796, 1.669], "their_changes_from_the_crystal's_percent": [-12.9, -5.7, 1.5, -4.9, 1.5, -5.7, -12.9], "each_face's_anions_and_any_foreign_ones_inside": {"top": ["1 O on 2 cations at 2.02 Å, -1.30 e", "3 O on 3 cations at 2.12 Å, -1.31 e"], "bottom": ["1 O on 2 cations at 2.02 Å, -1.30 e", "3 O on 3 cations at 2.12 Å, -1.31 e"]}, "cell_A": [[5.365, 0.0, 0.0], [0.0, 6.928, 0.0], [0.0, 0.0, 28.5]], "fractional_positions": {"O": "0.4934 0.5344 0.7539; 0.7454 0.0675 0.7356; 0.2789 0.0225 0.7247; 0.8917 0.7553 0.6985; 0.7795 0.3490 0.6715; 0.3993 0.6871 0.6664; 0.2507 0.3074 0.6647; 0.6223 0.0341 0.6386; 0.0992 0.8859 0.6212; 0.7485 0.5981 0.6026; 0.2616 0.5300 0.5899; 0.8588 0.2741 0.5679; 0.3634 0.1279 0.5638; 0.7563 0.8637 0.5381; 0.2411 0.7999 0.5280; 0.6321 0.5391 0.5028; 0.1319 0.3740 0.4972; 0.7410 0.1132 0.4720; 0.2563 0.0495 0.4619; 0.8634 0.7855 0.4362; 0.3584 0.6393 0.4321; 0.7615 0.3834 0.4102; 0.2486 0.3152 0.3974; 0.5992 0.0275 0.3787; 0.1222 0.8791 0.3614; 0.7504 0.6061 0.3353; 0.8995 0.2264 0.3336; 0.2792 0.5643 0.3285; 0.3914 0.1583 0.3015; 0.7789 0.8912 0.2753; 0.2453 0.8461 0.2643; 0.9926 0.3792 0.2461", "Hf": "0.5411 0.7942 0.7230; 0.0428 0.5748 0.6506; 0.5447 0.3137 0.6056; 0.0370 0.0795 0.5252; 0.5369 0.8336 0.4748; 0.0445 0.5995 0.3944; 0.5428 0.3385 0.3494; 0.0409 0.1195 0.2770", "Zr": "0.5039 0.2800 0.7201; 0.9853 0.0564 0.6754; 0.4599 0.8295 0.5943; 0.9647 0.5756 0.5383; 0.4647 0.3375 0.4617; 0.9598 0.0836 0.4057; 0.4850 0.8570 0.3246; 0.0036 0.6337 0.2799"}}, "run_times": ["a search of the faces with the learned potential PET-MAD, 2 runs (48 atoms): 209 to 467 s each on 16 vCPUs (AMD EPYC, Intel Xeon).", "relaxations with the learned potential PET-MAD (48 atoms): 44 s on 8 vCPUs (Intel Xeon).", "a film's PBEsol single point in Quantum ESPRESSO (48 atoms): 582 s on 16 vCPUs (AMD EPYC).", "a crystal's PBEsol single point in Quantum ESPRESSO, 2 runs (12 atoms): 34 to 35 s each on 8 vCPUs (AMD EPYC)."]}